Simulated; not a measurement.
{"formula": "CuSi", "space_group": "Pnma", "property": "optical response and colour of a metal", "method": {"name": "r²SCAN", "program": "dft", "known_error": "In our tests on 21 metals, its reflectance near 633 nm missed the measured one by 4 percentage points in the median, but by 19 to 28 in copper, TiN and AuAl₂, and in an earlier test by 38 in VN."}, "notes": ["The spectrum is that of independent particles, without local fields or spin–orbit coupling. The free electrons' damping isn't calculated, but taken as 0.1 eV. The transitions between bands are smeared by 0.1 eV, and their lifetimes, which would smooth peaks and dips, are left out.", "A reflectance is a flat surface's at normal incidence, and the colour is that of its mirror reflection in daylight. They and ε are means over polarisations. The film is free-standing and has that mean ε, and the sunlight is AM1.5G. The sphere is far smaller than the wavelength, and a value for a range is a mean over photon energy.", "r²SCAN puts the filled d bands of Cu too high, so any transitions from them begin too low, in a true metal by some tenths of an eV.", "The lowest plasmon is taken as the first energy at which ε₁ rises through zero with an ε₂ under 2, or under 5 if that zero is sharp. The strongest peak of energy loss can lie far higher. Over 8 eV ε₁ often grazes zero, so the plasmon can be many eV wide, and another zero could have counted. Its energy hasn't been tested against measurement."], "values": {"unscreened_plasma_energy_of_free_electrons_eV": 3.12, "least_unscreened_plasma_energy_over_polarisations_eV": 2.17, "polarisation_of_plasmon_and_onset": "along b", "lowest_plasmon_eV": 17.74, "interband_onset_eV": null, "reflectance_percent": {"450 nm": 65, "550 nm": 63, "633 nm": 58, "650 nm": 57}, "permittivity_at_633_nm": {"ε1": 20, "ε2": 31}, "interband_ε2": {"0.5 eV": 62, "0.75 eV": 33, "1 eV": 25, "1.25 eV": 21, "1.5 eV": 25, "2 eV": 32, "3 eV": 25, "5 eV": 7.9}, "colour_CIELAB": {"L*": 83, "a*": -2, "b*": -3, "C*": 3}, "sunlight_absorbed_by_an_opaque_piece_percent": 41, "daylight_through_a_10_nm_film_percent": 10, "width_of_hyperbolic_range_eV": 0.0, "absorption_of_a_small_sphere_in_water_um2_per_um3": {"400 to 700 nm": 7.5, "700 to 1350 nm": 3.1}, "mean_interband_ε2_from_800_to_2500_nm": 29}, "structure": {"cell": {"a": 8.791, "b": 4.21, "c": 5.857}, "sites": [["Cu", "4c", 0.0196, 0.25, 0.1354], ["Cu", "4c", 0.0575, 0.25, 0.609], ["Si", "4c", 0.3049, 0.25, 0.072], ["Si", "4c", 0.3279, 0.25, 0.667]], "relaxed_in": "r²SCAN", "starting_structure": "a calculated one from the Alexandria database"}, "ground_state": {"method": "r²SCAN", "program": "dft", "energy_above_hull_meV_per_atom": 127, "magnetic_order": "none"}, "notes_on_the_results": {"notes": ["The free electrons' plasma energy is 3.12 eV (2.6 along a, 4.2 along b and 2.2 along c). The plasmon is given for light polarised along b, where the crystal conducts best. That polarisation's ε₁ first rises through zero at 1.62 eV, but with an ε₂ of 29 that is too damped to count as a plasmon. The lowest zero that is sharp, or has little loss, is the plasmon at 17.74 eV.", "Up to 8 eV, the mean ε₂ of the transitions between bands has a local peak of 39 at 2.3 eV. For light polarised along b, the ε₂ of the transitions between bands is already over 1 at 0.3 eV, the lowest energy that is looked at, so no onset is given. A clear window, in which it stays under 1 just above the plasmon, is looked for only where the plasmon lies under 5 eV.", "At 633 nm, depending on the polarisation, it reflects 58% along a, 60% along b and 55% along c, a contrast of 5 points.", "The absorption of a small sphere of it in water has no strong, clear peak between 0.5 and 5 eV, but rises to 68 μm² per μm³ by 5 eV. The sphere's plasmon needs ε₁ near −3.5 and a small ε₂.", "From 0.33 eV to 1.62 eV, ε₁ is negative for one polarisation and positive for another, and that is the widest of several such stretches. But to count as hyperbolic it has to be larger in size than ε₂ in both, and no such range is 0.05 eV wide. Within that stretch it comes nearest at 0.96 eV, where ε is 22 + 26i along a, −31 + 45i along b and 17 + 14i along c."]}, "run_times": {"this_property": ["r²SCAN single point with independent-particle optics (16 atoms, 288 k-points, 144-point k-mesh for the optics, 162 bands, k·p interpolation between the k-points): 3.8 min on 4 vCPUs (Intel Xeon)."]}}